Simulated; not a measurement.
{"formula": "RuRh4Pt4", "space_group": "I4/mmm", "property": "relaxed structure and formation energy", "method": {"name": "r²SCAN", "program": "dft", "known_error": "On alloys and other crystals with few anions or none in our tests, it missed measured formation enthalpies by 0.05 eV per atom and volumes by 1.5% on average. Its competing phases and elements may have used any of our builds. Put on one zero, their energies agreed within 0.13 meV per atom in nine of ten, but about one magnetic run in fifty ended in another state."}, "notes": ["A learned potential took the relaxation's first steps, and DFT finished it. No distortion of lower symmetry was looked for, except any that an order of spins or orbitals brings, so the crystal may be unstable against one.", "The values with spin–orbit coupling rest on a further run, with no atom moved and the spins started along c. All the others leave it out.", "The hull is built from a list of measured and predicted phases of these elements, in the same method. Most of those were relaxed by a learned potential and then loosely by DFT, which in a few left the potential's cell as it was.", "In our tests the cohesive energies of 22 transition metals missed by 0.4 eV per atom on average, and a compound carries its elements' errors in proportion.", "The states at the Fermi level are averaged over about 0.1 eV.", "The formation energy is relative to hcp Ru, fcc Rh and fcc Pt.", "Our list of phases has no other structure of this formula, so none was compared.", "The magnetic orders were compared without spin–orbit coupling, which is strong on Ru, and can change which is lowest.", "r²SCAN can give a metal moments that are too large, or that the real one lacks, and can choose the wrong order."], "caution": "Some of these results are doubtful; see the notes after them.", "values": {"formation_energy_eV_per_atom": -0.027, "energy_above_hull_meV_per_atom": 8, "cohesive_energy_eV_per_atom": 5.67, "band_gap_eV": 0.0, "states_at_fermi_level_per_eV_per_atom": 1.38, "unenhanced_sommerfeld_coefficient_mJ_per_K2_per_mol_of_atoms": 3.26, "density_g_per_cm3": 16.55, "volume_Å3_per_atom": 14.42, "magnetic_order": "ferromagnetic", "kind_of_order_is_decided_in_this_method": false, "net_moment_μB_per_formula_unit": 2.14, "formation_energy_with_spin_orbit_eV_per_atom": -0.027, "band_gap_with_spin_orbit_eV": 0.0, "states_at_fermi_level_with_spin_orbit_per_eV_per_atom": 1.33, "dimensions_of_bonding": 3, "is_polar": false, "nearest_neighbours_Å": {"Rh–Rh": 2.65, "Ru–Pt": 2.69, "Ru–Rh": 2.69}, "neighbours": {"Ru": "8 Rh at 2.69 Å and 4 Pt at 2.69 Å [cuboctahedron]", "Rh": "4 Rh (2 at 2.65 and 2 at 2.82 Å), 2 Ru at 2.69 Å and 6 Pt (4 at 2.70 and 2 at 2.78 Å) [cuboctahedron]", "Pt": "1 Ru at 2.69 Å, 6 Rh (4 at 2.70 and 2 at 2.78 Å) and 5 Pt (4 at 2.78 and 1 at 2.84 Å) [cuboctahedron]"}, "shortest_distances_of_other_pairs_Å": {"Ru–Ru": 3.85}, "lowest_mixture_of_other_formulas": [{"formula": "RhPt", "space_group": "I4_1/amd", "share_of_atoms": 0.444, "formation_energy_eV_per_atom": -0.029, "structure_is_from": "Alexandria"}, {"formula": "Ru3Rh5Pt4", "space_group": "Pmm2", "share_of_atoms": 0.444, "formation_energy_eV_per_atom": -0.043, "structure_is_from": "our own calculations"}, {"formula": "RhPt2", "space_group": "Immm", "share_of_atoms": 0.111, "formation_energy_eV_per_atom": -0.028, "structure_is_from": "Alexandria"}], "energy_above_that_mixture_meV_per_atom": 8}, "structure": {"cell": {"a": 8.211, "c": 3.85}, "sites": [["Ru", "2a", 0, 0, 0], ["Rh", "8h", 0.3385, 0.3385, 0], ["Pt", "8i", 0.3273, 0, 0]], "relaxed_in": "r²SCAN", "before_relaxation": {"source": "a calculated one from the Alexandria database", "space_group": "I4/mmm", "cell": {"a": 8.278, "c": 3.887}, "sites": [["Ru", "2a", 0, 0, 0], ["Rh", "8h", 0.3381, 0.3381, 0], ["Pt", "8i", 0.3279, 0, 0]]}}, "notes_on_the_results": {"notes": ["The magnetic order is undecided, since the lowest states are too close to rank with confidence."]}, "run_times": {"relaxation_and_ground_state": ["The learned potential PET-MAD, first guess at the structure, which DFT may not use (9 atoms): 12 s on 4 vCPUs (AMD EPYC).", "r²SCAN single point, 7 runs: from 6 s (9 atoms, 320 k-points, light settings) to 37 s (18 atoms, 160 k-points, spin-polarised, light settings) on 4 vCPUs (AMD EPYC), summing to 2.6 min.", "r²SCAN single point, 6 runs (spin-polarised): from 18 s (18 atoms, 160 k-points, light settings) to 2.6 min (36 atoms, 384 k-points) on 16 vCPUs (AMD EPYC), summing to 6.2 min.", "r²SCAN relaxation, 5 runs (spin-polarised): from 12 s (9 atoms, 320 k-points, 4 steps) to 4.1 min (36 atoms, 384 k-points, 3 steps) on 16 vCPUs (AMD EPYC), summing to 7.9 min.", "r²SCAN single point with band energies (9 atoms, 1,536 k-points, bands at 159 k-points, spin-polarised): 33 s on 16 vCPUs (AMD EPYC).", "r²SCAN single point with density of states (9 atoms, 192 k-points, 1,536-point k-mesh for the density of states, spin-polarised): 15 s on 16 vCPUs (AMD EPYC).", "r²SCAN+SOC single point with density of states (9 atoms, 192 k-points, 1,536-point k-mesh for the density of states): 32 s on 16 vCPUs (AMD EPYC).", "Together these used 4.3 vCPU-hours."]}}